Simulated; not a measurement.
{"subject": "a clean grain boundary", "material": "Mo (bcc)", "boundary": "Σ3 (55-1)/(117)[1-10] asymmetric tilt boundary", "method": "Plane-wave PAW DFT in our DFT code, at 0 K, without vibrations or spin–orbit coupling. The cell is a periodic bicrystal of 119 atoms, with two equivalent boundaries about 13 Å apart. r²SCAN relaxed its atoms (to 0.01 eV/Å, from a shaken start in place of the program's test for saddles) and its third vector, with the other two held at r²SCAN's bulk lattice. The boundary's energy is the bicrystal's excess over the perfect crystal, on the same k-points in the plane. The work of separation is the energy to part one boundary into two faces in the same repeat, so it has no plastic work and no larger reconstruction. The faces are as the cut leaves them, and may keep part of the boundary. r²SCAN relaxed the faces on a coarser mesh, and their energy is on the bicrystal's. The values in PBEsol and RPBE are single points on r²SCAN's structures, scaled evenly to each method's own bulk volume. The bicrystal's mesh has 56 k-points, a Gaussian smearing of 0.15 eV is extrapolated to none, and the smooth cutoff's middle is 450 eV in r²SCAN, 450 eV in PBEsol and 450 eV in RPBE. The search for lower electronic states was on for these energies.", "search": "Potentials only proposed the structures. 2,126 trials, many with annealing, varied the grains' slide and the boundary's number of atoms, in repeats of up to 2 coincidence cells. Most ran on the learned potential NEP89, and the learned potential PET-MAD ranked the best. The first two searches, which were independent, ended on the same energy. r²SCAN relaxed 4 candidates, and this is the lowest that ended soundly, or the simplest within 0.003 J/m² plus 0.7% of it. The cut is the weakest that the potential found among 102 flat and wavy ones, with the two weakest compared in r²SCAN.", "lab_check": "This sort missed its lab check, of clean boundaries in metals. The median of three of our higher-energy boundaries stood for a polycrystal. The energies were measured hot, and ours are at 0 K. Works of separation are unchecked.", "our_tests": "These are of samples from all our crystals. Of 62 boundaries searched again, about three times as long and from other seeds, 4 fell by 3 to 5% in energy and no other by over 1%. In 30, grains 1.7 times as thick changed the energy by 1.3% on average (at most 6.5%), and the excess volume by 0.03 Å (10% of its mean). Relaxing 13 again, with no symmetry and the program's own tolerances and test for saddles, left 12 within 0.5%, while one grain of the other transformed. On six, VASP's r²SCAN was within 3% of our DFT code's in the work of separation, and in the energy within 4%, or 0.003 J/m² for a twin of 0.02.", "geometry": {"disorientation_deg": 60.0, "lower_grain's_directions": {"x": "[1-10]", "y": "[-1 -1 -10]"}, "r²SCAN_lattice_constants_A": [3.151, 3.151, 3.151], "in_series": ["the misorientation of the (111) twin, on other planes through [1-10], at 43.3° (the plane's inclination to (111))"]}, "boundary_energy_J_m2": {"r²SCAN": 1.612, "PBEsol": 1.554, "RPBE": 1.424}, "work_of_separation_J_m2": {"r²SCAN": 5.0, "PBEsol": 5.29, "RPBE": 4.34}, "agreement": "The methods agree on the sign of the boundary's energy, and span 12% of r²SCAN's value. The methods agree on the sign of the work of separation, and span 19% of r²SCAN's value.", "r²SCAN_form": {"about": "A bond joins atoms within 3.8 Å. An atom is disturbed if its nearest shells, of twelve or more atoms, lie, as a root mean square, over a tenth of the shortest bond from their places in either grain. A hole's radius is the distance from its middle to the nearest nucleus. Counts are for one boundary.", "excess_volume_A3_per_A2": 0.19, "repeat_in_coincidence_cells": 1, "repeat's_area_A2": 70.9, "the_boundary's_plane_is": "no mirror or glide plane", "disturbed_atoms_per_nm2": 32.4, "net_bonds_missing_per_nm2": 16.9, "bonds_cut_in_separation_per_nm2": 46.5, "shortest_distances_A": {"bicrystal": {"Mo–Mo": 2.46}, "bulk": {"Mo–Mo": 2.73}}, "roomiest_hole's_radius_A": {"bicrystal": 2.13, "bulk": 1.76}}, "r²SCAN_sites": {"about": "The 12 most disturbed of the boundary's unlike sites, and then the bulk's.", "columns": ["element", "height_over_the_boundary_A", "in_each_repeat", "bonds", "shortest_bond_A", "mean_bond_A", "voronoi_volume_A3", "bader_charge_e"], "rows": [["Mo", -0.31, 1, 12, 2.48, 2.82, 15.2, -0.13], ["Mo", 0.33, 1, 11, 2.46, 2.78, 15.2, -0.21], ["Mo", 0.98, 1, 11, 2.46, 2.78, 15.3, -0.21], ["Mo", -0.89, 1, 12, 2.46, 2.83, 15.4, -0.13], ["Mo", -1.53, 1, 12, 2.46, 2.83, 15.4, -0.13], ["Mo", 1.58, 1, 13, 2.48, 2.86, 15.2, -0.07], ["Mo", -0.28, 1, 14, 2.7, 2.92, 16.0, 0.04], ["Mo", -2.11, 1, 12, 2.52, 2.85, 15.7, -0.13], ["Mo", 0.48, 1, 14, 2.73, 2.98, 17.5, 0.08], ["Mo", 1.16, 1, 14, 2.72, 2.98, 17.5, 0.09], ["Mo", 1.82, 1, 14, 2.72, 2.98, 17.5, 0.07], ["Mo", -0.92, 1, 14, 2.72, 2.94, 16.7, 0.08], ["Mo", "bulk", null, 14, 2.73, 2.91, 15.6, 0.0]]}, "r²SCAN_other_forms": [{"repeat_in_coincidence_cells": 1, "boundary_energy_J_m2": 1.672, "excess_volume_A3_per_A2": 0.19}, {"repeat_in_coincidence_cells": 2, "boundary_energy_J_m2": 1.742, "excess_volume_A3_per_A2": 0.19}], "r²SCAN_structure": {"about": "The relaxed bicrystal, in Cartesian Å. One boundary lies at z = 13.32, and the other at about 2.", "cell": [[4.456, 0.0, 0.0], [-2.228, 15.911, 0.0], [2.228, -5.739, 26.639]], "atoms": ["Mo 1.11 0.69 0.08", "Mo 1.11 7.50 0.50", "Mo 1.11 14.36 0.64", "Mo 3.34 5.45 0.68", "Mo -1.11 12.18 1.17", "Mo 1.11 10.13 1.33", "Mo 3.34 0.87 1.93", "Mo -1.11 14.99 1.97", "Mo 1.11 2.38 2.18", "Mo 3.34 3.84 2.55", "Mo 1.11 5.50 2.58", "Mo 3.34 7.03 2.84", "Mo 1.11 8.51 3.19", "Mo -1.11 10.17 3.22", "Mo 1.11 11.72 3.47", "Mo -1.11 13.23 3.77", "Mo 1.11 14.83 3.95", "Mo 1.11 0.50 4.20", "Mo 3.34 2.03 4.43", "Mo 1.11 3.60 4.64", "Mo 3.34 5.16 4.86", "Mo 1.11 6.70 5.08", "Mo 3.34 8.26 5.28", "Mo 1.11 9.83 5.49", "Mo -1.11 11.38 5.70", "Mo 1.11 12.94 5.91", "Mo -1.11 14.50 6.17", "Mo 3.34 0.15 6.39", "Mo 1.11 1.72 6.61", "Mo 3.34 3.27 6.85", "Mo 1.11 4.83 7.06", "Mo 3.34 6.40 7.28", "Mo 1.11 7.96 7.49", "Mo 3.34 9.51 7.70", "Mo 1.11 11.08 7.91", "Mo -1.11 12.64 8.12", "Mo 3.34 -1.72 8.36", "Mo 1.11 -0.15 8.59", "Mo 3.34 1.41 8.80", "Mo 1.11 2.97 9.06", "Mo 3.34 4.53 9.28", "Mo 1.11 6.08 9.49", "Mo 3.34 7.65 9.70", "Mo 1.11 9.21 9.90", "Mo 3.34 10.75 10.12", "Mo 1.11 12.31 10.34", "Mo 1.11 -2.03 10.55", "Mo 3.34 -0.50 10.78", "Mo 1.11 1.08 11.03", "Mo 3.34 2.68 11.21", "Mo 1.11 4.19 11.50", "Mo 3.34 5.74 11.75", "Mo 1.11 7.40 11.79", "Mo 3.34 8.88 12.14", "Mo 1.11 10.41 12.40", "Mo 3.34 12.07 12.43", "Mo 3.34 -2.38 12.80", "Mo 3.34 0.92 13.01", "Mo 1.11 -0.87 13.04", "Mo 1.11 5.78 13.65", "Mo 3.34 3.73 13.80", "Mo 3.34 10.46 14.29", "Mo 1.11 1.55 14.34", "Mo 1.11 8.41 14.47", "Mo 3.34 -0.69 14.90", "Mo 3.34 6.19 14.98", "Mo 5.57 -2.83 15.14", "Mo 1.11 3.96 15.40", "Mo 1.11 10.87 15.64", "Mo 3.34 1.83 15.85", "Mo 3.34 8.64 16.06", "Mo 1.11 -0.37 16.29", "Mo 1.11 6.50 16.52", "Mo 3.34 -2.58 16.70", "Mo 3.34 4.32 16.95", "Mo 3.34 11.18 17.17", "Mo 1.11 2.13 17.40", "Mo 1.11 8.99 17.60", "Mo 3.34 -0.06 17.86", "Mo 3.34 6.81 18.05", "Mo 5.57 -2.25 18.27", "Mo 1.11 4.62 18.48", "Mo 1.11 11.49 18.70", "Mo 3.34 2.43 18.94", "Mo 3.34 9.30 19.13", "Mo 1.11 0.25 19.38", "Mo 1.11 7.12 19.60", "Mo 3.34 -1.94 19.80", "Mo 3.34 4.93 20.04", "Mo 5.57 -4.11 20.25", "Mo 1.11 2.75 20.48", "Mo 1.11 9.60 20.69", "Mo 3.34 0.57 20.93", "Mo 3.34 7.42 21.13", "Mo 5.57 -1.63 21.36", "Mo 1.11 5.24 21.57", "Mo 3.34 -3.80 21.81", "Mo 3.34 3.05 22.02", "Mo 3.34 9.92 22.23", "Mo 1.11 0.87 22.48", "Mo 1.11 7.74 22.68", "Mo 3.34 -1.32 22.91", "Mo 3.34 5.56 23.14", "Mo 5.57 -3.49 23.34", "Mo 1.11 3.36 23.56", "Mo 1.11 10.23 23.75", "Mo 3.34 1.18 24.02", "Mo 3.34 8.04 24.21", "Mo 5.57 -1.01 24.44", "Mo 1.11 5.85 24.67", "Mo 3.34 -3.16 24.92", "Mo 3.34 3.67 25.09", "Mo 5.57 -5.37 25.32", "Mo 5.57 1.54 25.56", "Mo 1.11 8.34 25.77", "Mo 3.34 -0.70 25.98", "Mo 3.34 6.21 26.21", "Mo 5.57 -2.91 26.48", "Mo 1.11 3.98 26.63"]}, "run_times": ["search for the boundary's low forms, on the learned potential NEP89 (in LAMMPS) and the learned potential PET-MAD, 2 runs: 526 to 1,227 s each on 16 vCPUs (AMD EPYC, Intel Xeon).", "r²SCAN relaxation of the bulk, in our DFT code (1 atoms): 12 s on 16 vCPUs (AMD EPYC).", "r²SCAN relaxation of one form of the boundary, with single points of it and of the perfect crystal, in our DFT code, 3 runs (118 to 119 atoms): 527 to 901 s each on 16 vCPUs (AMD EPYC).", "r²SCAN relaxation of one form of the boundary, with single points of it and of the perfect crystal, in our DFT code (236 atoms): 1,869 s on 32 vCPUs (Intel Xeon).", "r²SCAN single points of the bicrystal and the perfect crystal, in our DFT code, 3 runs (119 to 236 atoms): 1,412 to 3,389 s each on 32 vCPUs (AMD EPYC).", "search for the weakest cut, on the learned potential PET-MAD (119 atoms): 119 s on 16 vCPUs (AMD EPYC).", "r²SCAN relaxation and single point of the cleaved cell, in our DFT code, 2 runs (119 atoms): 2,126 to 4,668 s each on 32 vCPUs (AMD EPYC, Intel Xeon).", "PBEsol relaxation of the bulk, in our DFT code (1 atoms): 13 s on 16 vCPUs (AMD EPYC).", "PBEsol single points of the bicrystal and the perfect crystal, in our DFT code, in which at least one calculation stopped for want of memory: 578 s on 16 vCPUs (AMD EPYC).", "PBEsol single points of the bicrystal and the perfect crystal, in our DFT code (119 atoms): 1,676 s on 32 vCPUs (Intel Xeon).", "PBEsol single point of the cleaved cell, in our DFT code (119 atoms): 747 s on 32 vCPUs (AMD EPYC).", "RPBE relaxation of the bulk, in our DFT code (1 atoms): 13 s on 16 vCPUs (AMD EPYC).", "RPBE single points of the bicrystal and the perfect crystal, in our DFT code, in which at least one calculation stopped for want of memory: 612 s on 16 vCPUs (AMD EPYC).", "RPBE single points of the bicrystal and the perfect crystal, in our DFT code (119 atoms): 1,697 s on 32 vCPUs (AMD EPYC).", "RPBE single point of the cleaved cell, in our DFT code (119 atoms): 969 s on 32 vCPUs (AMD EPYC).", "r²SCAN single points of the bicrystal and the perfect crystal, in our DFT code, in which at least one calculation stopped for want of memory: 2,642 s on 32 vCPUs (Intel Xeon)."]}